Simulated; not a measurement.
{"formula": "Ti2Pd2GaSb", "space_group": "I-42d", "property": "band gap under pressure", "method": {"name": "r²SCAN, from cells of slightly less and more volume with the shape and atoms relaxed, at 0 K", "program": "dft", "known_error": "In our tests of r²SCAN on nine mostly stiff crystals without moments, the gap's dE/d ln V was on average 1.0 eV from the measured one and its dE/dP 7 meV per GPa, though a soft crystal's error per GPa can be many times that."}, "notes": ["The slopes leave out spin–orbit coupling, which can change them.", "The remaining notes are on the crystal's structure and ground state.", "In an intermetallic compound, boride, carbide or silicide of a transition metal, the gap in r²SCAN can be too wide as well as too narrow."], "caution": "Some of these results are doubtful; see the notes after them.", "structure": {"cell": {"a": 6.068, "c": 12.092}, "sites": [["Ti", "8c", 0, 0, 0.2438], ["Pd", "8d", 0.242, 0.25, 0.125], ["Ga", "4a", 0, 0, 0], ["Sb", "4b", 0, 0, 0.5]], "relaxed_in": "r²SCAN", "starting_structure": "a calculated one from the Open Quantum Materials Database"}, "values": {"gap_slope_with_pressure_meV_per_GPa": 6.6, "gap_slope_with_log_volume_eV": -0.88, "least_direct_gap_slope_with_log_volume_eV": -0.88, "hydrostatic_bulk_modulus_GPa": 134}, "ground_state": {"method": "r²SCAN", "program": "dft", "energy_above_hull_meV_per_atom": 8, "band_gap_eV": 0.63, "band_gap_with_spin_orbit_eV": 0.6, "magnetic_order": "none"}, "notes_on_the_results": {"notes": ["With 2% less and more volume (steps of 0.02 in ln V), and the shape and atoms relaxed, the pressure changes by +2.80 and −2.55 GPa, which is a bulk modulus of 134 GPa. Each 1% of volume changes a by 0.33% and c by 0.35%.", "The r²SCAN gap changes by +17 meV when squeezed and by −18 meV when stretched, so dE/d ln V is −0.88 eV and dE/dP is 6.6 meV per GPa.", "The gap stays direct, so the least direct gap has nearly the same slope.", "A slope of under 1 eV in the volume is within the method's error, so even its sign is unsure."]}, "run_times": {"this_property": ["r²SCAN relaxation in a fixed cell, 5 runs (12 atoms, 200 k-points): from 9 s (1 step) to 16 s (3 steps) on 16 vCPUs (AMD EPYC), summing to 65 s.", "r²SCAN single point with band energies, 3 runs (12 atoms, 5×5×5 k-mesh): from 26 s to 27 s (both of those: bands at 31 k-points) on 4 vCPUs (AMD EPYC), summing to 80 s.", "Together these used 23 vCPU-minutes."]}}